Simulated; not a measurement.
{"defect": "C in place of O", "place": "0.8 Å from the electrode's outer plane at interface 1", "stack": "monoclinic ZrO₂(010) between TiN(001) electrodes with 5.5 more O per nm²", "series": ["C in place of O, in a stack of monoclinic ZrO₂(010) between TiN(001) electrodes with 5.5 more O per nm², by its depth", "Impurities in place of O at interface 1, in a stack of monoclinic ZrO₂(010) between TiN(001) electrodes with 5.5 more O per nm², by the element", "C in place of O at the interface, for monoclinic ZrO₂ between electrodes, by the electrode"], "model": "The clean cell has 300 atoms and an area of 108 Å², with sides of 10.7 and 10.8 Å. It repeats the electrode and the oxide with no vacuum, so it's a shorted capacitor with two interfaces, whose outer planes of metal are 22.0 Å apart. The electrode is 5 atomic planes of rock-salt TiN(001). It's strained by +3.3% and −2.3% in the plane, to fit the oxide, which has r²SCAN's lattice. The oxide has 6 O atoms beyond its formula for each interface. From interface 1 to 2, its planes of 8 cations have 14, 16, 16, 16, 16, 16, 16 and 14 O atoms before, between and after them. The learned potential PET-MAD annealed its faces from 2200 K, with springs that kept the electrode whole and the layers from mixing. r²SCAN took the lowest of 3 such stacks, tried 14 local disturbances on it (none of the last round lowered it by over 0.06 eV), and relaxed its atoms and period. It is one model, and a real interface has many structures.", "method": "Plane-wave PAW DFT, with waves that fade out about a cutoff of 510 eV and end at 561, a shifted 2×2×1 k-mesh and 0.2 eV of Gaussian smearing, extrapolated to none. The meta-GGA r²SCAN relaxed all the atoms. The screened hybrid HSE06, the meta-GGA LAK and the GGA PBEsol are single points on its structures. Each functional's last run had a search for lower electronic states, and a free spin unless a note says otherwise. A hybrid gives the oxide the widest gap of these, and is the least suited to the metal. The learned potential PET-MAD relaxed 28 starts at this site. r²SCAN relaxed 3 of the resulting forms. Before r²SCAN's lowest form was chosen, another learned potential relaxed 64 distortions of the best so far, and r²SCAN relaxed 3 of the new forms that it gave. The lattice is the clean stack's. Every formation energy includes r²SCAN's step to a 4×4×1 mesh, which is +0.10 eV. The oxide's band edges are its bulk's in the same functional, lined up by the potential at its inner atoms. The cell is neutral, so any charge on the defect comes from the electrodes, whose Fermi level sets it. Every value is for this cell's 9.2 × 10¹³ defects per cm², with no correction to a lone defect. Inside the oxide that density favours smaller charges, lowers a positive defect's levels and raises a negative one's. No value has vibrations or temperature.", "known_errors": "Against 10 measured barriers for electrons, in stacks with stoichiometric interfaces, HSE06 was 1.34 eV off on average (42% of their size), mostly too low. That failed our check, as it did no better between like cases than predicting no change. Against 8 measured barriers for electrons, in stacks with oxidised interfaces, HSE06 was 0.80 eV off on average (25% of their size), mostly too low. That failed our check, as it did no better between like cases than predicting no change. A defect's shift of the barrier had the measured sign in 9 of 9 cases in HSE06, as a median over sites, though 7 of those medians were under 0.1 eV. No formation energy or size of a shift was checked. Where this model's barriers differ from a real gate's, a defect inside the oxide can take another charge there, and its energy differs by about its charge times that. In r²SCAN, doubling the cell's area (at one k-point) lowered the formation energies of charged defects inside the oxide by 0.07 to 0.21 eV in HfO₂ (four cases, averaging 3.5% of their mean size) and by 0.4 to 0.5 eV in SiO₂ (three, 23%). It moved two in amorphous Al₂O₃ by −0.1 and +0.7 eV, the second of which had rebuilt the small cell's glass, and two at an interface by up to 0.06 eV. A harder search, from other random starts, agreed within 0.02 eV in 22 of 23 sampled cases, and lowered one O vacancy in a glass by 1.4 eV (23%). Both used only PET-MAD. Further starts from another learned potential lowered 5 of 50 cases by over 0.1 eV, by a median of 0.4 eV (19%) and up to 4.8, and the method says whether this case had those. No search annealed, so a lower form can still be missed, above all in a glass.", "notes": ["In r²SCAN O294 has left its site, 1.6 Å from the electrode's outer plane at interface 1, for a place 1.7 Å away and 1.9 Å from the electrode's outer plane at interface 1. So the values are of the defect together with that rearrangement.", "In r²SCAN the bonding also changed over 5 Å from the defect (O121–Zr131 and Zr131–O147), which is particular to this model, and the bands' shifts include that dipole. Atoms there moved by up to 1.1 Å, so in another cell the energy could differ by half an eV or more.", "The defect's forces on r²SCAN's structure reach 0.7 eV/Å in HSE06, so a relaxation of its own would lower that energy."], "conventions": "A formation energy exchanges atoms with graphite and O₂ molecules. A solid element has its r²SCAN structure and no spin. Edges and peaks count from the Fermi level, and the near atoms' places from the defect, with z rising through the oxide from interface 1 to 2. The barrier runs from the Fermi level to the oxide's conduction edge. The bands' shift fades towards a far electrode because the two are shorted. The barrier's shift follows that of the bands back to the nearer interface, and a positive one raises the electrode's effective work function.", "the_site_in_the_clean_stack_in_r²SCAN": [{"atom": "O124", "bonds_angstrom": ["Ti 1.91", "Zr 2.08", "Zr 2.36"], "bader_charge": -1.25}], "electron_barrier_of_the_clean_interface_eV": {"HSE06": 1.68, "LAK": 1.42, "r²SCAN": 1.39, "PBEsol": 1.18}, "agreement_of_the_functionals": {"formation_energy": "the same sign in all, with a spread of 0.65 eV, or 14% of its mean size", "shift_of_the_barrier": "the same sign in all, with a spread of 0.11 eV, or 65% of its mean size"}, "relaxed_structure": {"r²SCAN": {"bonds_angstrom": {"C301": {"N102": 1.34, "Ti105": 1.94, "Ti118": 2.11, "Zr130": 2.38}}, "new_bonds_between_host_atoms_angstrom": {"Ti104–O126": 2.13, "O121–Zr131": 2.21, "O123–Zr136": 2.5, "Zr133–O289": 2.2, "Zr136–O294": 2.16}, "broken_bonds_angstrom": {"N75–Ti105": 3.28, "N101–Ti105": 3.16, "N102–Ti105": 3.13, "Ti103–O294": 3.67, "Ti118–O289": 3.37, "Ti119–O291": 3.17, "O123–Zr135": 3.15, "Zr131–O147": 3.4, "Zr133–O292": 3.69}, "largest_move_of_a_host_atom_angstrom": {"within 5 Å": 1.73, "beyond": 1.07}, "near_atoms_angstrom": {"C301": [0.0, 0.0, 0.0], "N102": [0.08, -1.0, -0.88], "Ti105": [-0.13, 1.92, 0.21], "Ti118": [-2.0, -0.33, -0.59], "Zr130": [0.65, 0.07, 2.29], "Ti113": [2.17, -1.17, -0.72], "O289": [-0.84, 1.67, 1.87], "O293": [2.04, -1.23, 1.19], "O291": [-2.39, -0.63, 1.26], "O126": [1.67, 1.91, 1.13], "N106": [-1.83, 1.9, -0.92], "N101": [2.57, 0.78, -0.98], "Ti87": [0.02, -0.73, -2.99], "Ti114": [-0.25, -3.04, -0.79], "O294": [-0.44, -3.04, 1.18], "N75": [0.34, 1.34, -2.98], "N88": [-2.03, -0.34, -2.88]}}}, "other_minima_without_the_electronic_search": {"r²SCAN": [{"eV_higher": 0.4, "bonded_to": "two N and one Ti"}, {"eV_higher": 0.73, "bonded_to": "two Ti, one N and one Zr"}, {"eV_higher": 1.28, "bonded_to": "one N, one O, one Ti and one Zr"}]}, "electrons": {"HSE06": {"oxide_edges_nearest_the_defect_in_the_clean_stack_eV": {"valence": -3.53, "conduction": 1.68}, "bader_electrons_gained_by_the_electrode": 0.78, "bader_charges": {"C301": -0.41, "N102": -1.64, "Ti105": 2.06, "Ti118": 2.05, "Zr130": 2.62}, "their_changes_from_the_clean_stack": {"N102": 0.02, "Ti105": -0.08, "Ti118": -0.15, "Zr130": -0.1}, "spin_on_the_near_atoms_muB": 0.0, "shift_of_the_oxide's_bands_eV_by_distance_from_that_interface": {"4 Å": 0.18, "8 Å": 0.14, "11 Å": 0.11, "14 Å": 0.06, "18 Å": 0.03}}, "LAK": {"oxide_edges_nearest_the_defect_in_the_clean_stack_eV": {"valence": -2.86, "conduction": 1.42}, "bader_electrons_gained_by_the_electrode": 0.78, "bader_charges": {"C301": -0.38, "N102": -1.67, "Ti105": 2.06, "Ti118": 2.06, "Zr130": 2.62}, "their_changes_from_the_clean_stack": {"N102": 0.0, "Ti105": -0.07, "Ti118": -0.13, "Zr130": -0.09}, "spin_on_the_near_atoms_muB": 0.0, "shift_of_the_oxide's_bands_eV_by_distance_from_that_interface": {"4 Å": 0.15, "8 Å": 0.1, "11 Å": 0.08, "14 Å": 0.05, "18 Å": 0.02}}, "r²SCAN": {"oxide_edges_nearest_the_defect_in_the_clean_stack_eV": {"valence": -2.76, "conduction": 1.39}, "bader_electrons_gained_by_the_electrode": 0.79, "bader_charges": {"C301": -0.36, "N102": -1.61, "Ti105": 2.01, "Ti118": 2.0, "Zr130": 2.58}, "their_changes_from_the_clean_stack": {"N102": 0.0, "Ti105": -0.07, "Ti118": -0.13, "Zr130": -0.09}, "spin_on_the_near_atoms_muB": 0.0, "shift_of_the_oxide's_bands_eV_by_distance_from_that_interface": {"4 Å": 0.13, "8 Å": 0.09, "11 Å": 0.07, "14 Å": 0.04, "18 Å": 0.02}}, "PBEsol": {"oxide_edges_nearest_the_defect_in_the_clean_stack_eV": {"valence": -2.41, "conduction": 1.18}, "bader_electrons_gained_by_the_electrode": 0.74, "bader_charges": {"C301": -0.35, "N102": -1.5, "Ti105": 1.91, "Ti118": 1.9, "Zr130": 2.47}, "their_changes_from_the_clean_stack": {"N102": 0.03, "Ti105": -0.06, "Ti118": -0.12, "Zr130": -0.09}, "spin_on_the_near_atoms_muB": 0.0, "shift_of_the_oxide's_bands_eV_by_distance_from_that_interface": {"4 Å": 0.09, "8 Å": 0.06, "11 Å": 0.05, "14 Å": 0.03, "18 Å": 0.01}}}, "run_times": ["search of the defect's forms with the learned potential PET-MAD (300 atoms): 453 s on 16 vCPUs (Intel Xeon).", "relaxation with r²SCAN, 8 runs (300 atoms): 106 to 546 s each on 16 vCPUs (AMD EPYC, Intel Xeon, Intel Xeon 6975P-C).", "single point with r²SCAN, 4 runs (300 atoms): 220 to 909 s each on 32 vCPUs (AMD EPYC, Intel Xeon).", "relaxations with a learned potential, and not DFT (300 atoms): 15 s on one shared H100.", "single point with HSE06 (300 atoms): 459 s on one H200.", "run in the DFT code that needed a larger machine (300 atoms): 4,376 s on 60 vCPUs (Intel Xeon).", "single point with HSE06 (300 atoms): 268 s on one H100.", "single point with LAK, 2 runs (300 atoms): 577 to 1,089 s each on 32 vCPUs (AMD EPYC).", "single point with PBEsol, 2 runs (300 atoms): 418 to 1,589 s each on 32 vCPUs (AMD EPYC, Intel Xeon)."]}